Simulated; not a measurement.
{"material": "amorphous SiO₂/largely crystalline HfO₂ with an oxide layer of 75% Te and 25% Zr", "family": "dipole layers between amorphous silica and largely crystalline hafnia", "design": {"dopant": "Te", "codopant": "Zr", "share": 25}, "added_cations_1e14_per_cm2": {"Te": 5.44, "Zr": 1.81}, "method": "Learned potentials made this structure. NEP89 quenched the two films, and PET-MAD relaxed them, and then, with every mass set to 25 u, melted the middle of the stack at 5000 K, held it at 3200 K for 4.5 ps, cooled it to 1400 K in 9 ps and then to 100 K, and relaxed it. r²SCAN at 500 eV (PAW, Γ point, dipole correction) then relaxed it for up to 12 steps, towards 0.12 eV/Å. Atoms tagged 0 stayed where the potentials put them, and those tagged 2 moved as one body. The undoped stacks' and crystalline oxides' values were calculated beforehand in the DFT code, with the same PAW files. A threshold shift is the vacuum step of a blank, which is the same stack with a layer of HfO₂, less this stack's.", "check_against_measurements": "This method missed its check: for six elements, differences between mean shifts were 0.32 V off, where 0.25 was allowed and predicting no change gives 0.44. That supports a large change's direction, and not its size. The other quantities are unchecked. No measured shift was compared for Te. No measured shift was compared for Zr.", "limits": "There is no silicon channel, gate metal or fixed charge, and the layer was put at the interface by hand. The potentials have no explicit long-range electrostatics. PET-MAD's energies favour large dipoles more than r²SCAN's do, so it probably exaggerates differences between layers. The slab's free faces can set its gap. The melt's height is fixed by an assumed volume for each oxide, which the added thickness mostly repeats.", "note": "This is one small glass. Its step scatters from glass to glass by 0.6 to 1.2 V, depending on the layer, so only the mean of many is a prediction. A state's shares are as the DFT code divides it among the atoms, and another division would give other shares.", "zero_of_the_shifts": "The blank only adds HfO₂ to HfO₂, which should shift nothing, yet its vacuum step lies 0.26 ± 0.05 V from that of the stack with no layer, for an unknown cause. So the zero of these shifts is unsure by about that much, and those from the blank were mostly more negative than the measured ones.", "threshold_shift_of_all_cells_V": {"mean": -0.697, "standard_error": 0.067, "cells": 126, "mean_from_the_stack_with_no_layer": -0.439}, "r2SCAN": {"vacuum_step_hafnia_less_silica_eV": -0.543, "slab_gap_eV": 3.196, "highest_filled_state_shares": {"Si": 0.0, "O": 0.95, "Hf": 0.04, "Te": 0.0, "Zr": 0.0}, "lowest_empty_state_shares": {"Si": 0.0, "O": 0.44, "Hf": 0.03, "Te": 0.52, "Zr": 0.0}, "threshold_shift_V": -0.85, "largest_force_left_eV_per_angstrom": 0.105, "dopants": {"Te": {"effective_coordination_number": 3.0, "oxygen_bond_angstrom": 1.894, "share_of_its_oxygens_on_Si": 0.06, "share_of_its_oxygens_on_Hf": 0.71}, "Zr": {"effective_coordination_number": 6.36, "oxygen_bond_angstrom": 2.127, "share_of_its_oxygens_on_Si": 0.0, "share_of_its_oxygens_on_Hf": 0.93}}, "Si_O_Si_bridges": 47, "oxygens_on_one_Si": 2, "O_O_bonds": 0}, "structure_from_the_learned_potentials": {"cell_angstrom": [10.5, 10.5, 30.0], "elements": "Si O O O O O O O O O Si Si O Si O O O O O Si O O Si Si Si O O Si O O O O O Si Si Si Si O O O Si O Si O O Si O Si O O O O O O O Si Si O O Si O Si Si O O Si O O O O O Si Hf Hf O Hf Hf O O O Hf O Hf O O O O O O O O O O O Hf Hf O O O O O O O O O O O Hf O O O Hf O Hf Hf O Hf O O Hf O Hf Hf O O Hf O O Hf O O Hf Hf O Hf O O O Hf O Hf O O Hf O O Te O O O Zr Te O Te O Te O Te Zr Te O O O O O O O O", "tags": "010010000000111110100001100110100011110101010110101010110010011000011110111212122212222222211122112221121221121212111212122211122111212111121221111111111111111111111111", "positions_angstrom": [[1.001, 0.464, 6.337], [0.789, 9.276, 10.182], [0.733, 9.462, 5.71], [10.414, 1.648, 5.995], [0.637, 0.116, 12.392], [9.079, 9.995, 8.674], [3.467, 5.588, 7.549], [7.79, 6.24, 5.349], [2.524, 7.428, 5.724], [0.857, 7.606, 7.662], [3.625, 1.691, 6.8], [9.263, 5.832, 5.931], [9.312, 2.232, 12.293], [4.332, 9.694, 11.725], [6.398, 2.686, 12.274], [9.756, 5.494, 12.135], [7.69, 6.746, 11.417], [1.061, 4.887, 7.898], [7.688, 3.031, 16.02], [0.24, 6.236, 8.291], [2.949, 3.075, 7.287], [9.174, 3.035, 8.028], [0.988, 7.881, 6.059], [8.946, 5.86, 10.775], [2.405, 3.893, 11.38], [4.939, 6.402, 5.4], [7.831, 2.153, 5.971], [0.194, 1.567, 11.696], [10.191, 6.432, 9.831], [4.55, 7.909, 7.481], [4.952, 1.944, 10.148], [6.599, 3.22, 8.028], [0.977, 0.293, 7.942], [2.572, 4.368, 8.161], [7.781, 1.943, 11.752], [0.069, 10.4, 9.217], [0.641, 6.126, 12.77], [7.477, 9.03, 10.495], [10.41, 6.859, 5.339], [5.488, 8.512, 12.088], [3.802, 6.824, 6.516], [7.817, 2.229, 10.161], [9.294, 2.764, 6.405], [8.178, 4.728, 9.886], [5.089, 1.95, 6.133], [6.542, 7.819, 10.999], [2.666, 4.09, 9.768], [7.906, 3.385, 9.006], [1.549, 6.182, 17.946], [3.947, 0.714, 8.034], [4.494, 0.701, 12.358], [9.305, 6.053, 7.556], [10.446, 1.224, 10.138], [6.349, 5.993, 7.511], [1.35, 2.701, 11.753], [4.913, 2.188, 11.76], [7.565, 9.588, 9.004], [6.233, 4.165, 5.574], [0.704, 7.767, 12.408], [6.339, 5.727, 5.904], [6.504, 0.295, 8.779], [4.988, 0.603, 9.24], [1.225, 9.181, 11.762], [2.498, 0.951, 5.889], [7.126, 8.416, 7.986], [6.422, 2.822, 6.441], [9.533, 4.225, 5.679], [0.613, 5.914, 14.368], [5.66, 7.168, 9.807], [3.828, 3.37, 12.014], [4.48, 9.844, 10.124], [5.906, 7.376, 8.216], [1.882, 2.616, 20.553], [8.876, 2.78, 20.559], [5.576, 5.445, 15.254], [8.824, 7.028, 24.232], [5.283, 8.026, 20.44], [1.82, 8.282, 22.648], [1.844, 1.005, 19.188], [1.823, 0.307, 22.843], [3.573, 9.694, 23.132], [5.322, 8.282, 22.65], [7.114, 5.463, 19.334], [0.076, 5.878, 24.656], [3.573, 3.071, 24.603], [8.823, 5.555, 22.846], [0.073, 8.318, 24.605], [5.321, 3.031, 22.647], [7.069, 3.07, 24.602], [7.072, 8.32, 24.608], [3.574, 0.631, 24.656], [1.759, 3.996, 19.128], [3.717, 1.638, 20.652], [3.332, 6.847, 20.416], [3.573, 4.443, 23.132], [0.073, 9.692, 23.134], [7.443, 0.284, 17.118], [8.822, 6.571, 18.97], [0.074, 3.069, 24.601], [7.072, 0.63, 24.661], [1.823, 3.032, 22.647], [5.401, 9.394, 18.984], [0.013, 4.19, 20.991], [3.574, 5.88, 24.659], [3.511, 9.396, 20.836], [8.822, 8.282, 22.65], [5.325, 0.306, 22.842], [1.745, 5.252, 16.029], [1.278, 8.847, 18.835], [5.322, 5.557, 22.843], [3.006, 7.049, 15.66], [7.072, 9.693, 23.136], [0.219, 6.818, 20.555], [1.824, 7.027, 24.23], [5.433, 2.75, 20.512], [1.697, 3.186, 15.919], [7.146, 0.128, 19.308], [8.822, 0.306, 22.847], [7.142, 5.221, 17.191], [5.324, 1.778, 24.23], [3.625, 4.812, 17.078], [8.823, 1.778, 24.232], [5.322, 7.028, 24.232], [7.071, 5.881, 24.656], [7.179, 1.615, 20.798], [3.832, 0.356, 18.979], [8.784, 0.551, 14.724], [0.074, 0.63, 24.657], [1.824, 1.779, 24.23], [7.071, 6.924, 20.773], [0.098, 9.394, 21.041], [1.808, 8.071, 20.628], [7.071, 4.444, 23.132], [8.821, 9.341, 19.118], [0.074, 4.443, 23.131], [8.794, 4.074, 19.053], [7.035, 4.191, 20.976], [7.038, 9.4, 20.996], [8.846, 7.947, 20.518], [1.826, 5.557, 22.84], [0.003, 5.289, 19.156], [3.569, 8.321, 24.602], [8.822, 3.032, 22.648], [5.324, 3.954, 16.677], [10.092, 4.855, 16.834], [3.027, 4.816, 14.38], [7.477, 9.871, 13.862], [3.688, 4.16, 20.906], [2.843, 9.145, 12.045], [3.741, 1.938, 17.475], [0.013, 0.148, 19.371], [3.039, 1.856, 15.737], [5.425, 3.995, 18.817], [8.458, 4.83, 15.894], [4.631, 2.747, 15.21], [4.145, 6.291, 14.342], [8.921, 1.396, 18.92], [8.855, 1.297, 16.527], [3.532, 5.26, 19.123], [1.486, 8.921, 16.947], [5.322, 6.497, 19.03], [0.22, 10.4, 17.096], [5.573, 1.39, 18.963], [7.512, 0.401, 12.201], [5.909, 10.293, 14.607], [0.066, 1.635, 20.837], [1.862, 5.318, 11.971], [3.082, 9.833, 17.177]]}, "structure_after_r2SCAN": {"cell_angstrom": [10.5, 10.5, 30.0], "elements": "Si O O O O O O O O O Si Si O Si O O O O O Si O O Si Si Si O O Si O O O O O Si Si Si Si O O O Si O Si O O Si O Si O O O O O O O Si Si O O Si O Si Si O O Si O O O O O Si Hf Hf O Hf Hf O O O Hf O Hf O O O O O O O O O O O Hf Hf O O O O O O O O O O O Hf O O O Hf O Hf Hf O Hf O O Hf O Hf Hf O O Hf O O Hf O O Hf Hf O Hf O O O Hf O Hf O O Hf O O Te O O O Zr Te O Te O Te O Te Zr Te O O O O O O O O", "tags": "010010000000111110100001100110100011110101010110101010110010011000011110111212122212222222211122112221121221121212111212122211122111212111121221111111111111111111111111", "positions_angstrom": [[1.001, 0.464, 6.337], [0.812, 9.284, 10.162], [0.733, 9.462, 5.71], [10.414, 1.648, 5.995], [0.678, 0.127, 12.367], [9.079, 9.995, 8.674], [3.467, 5.588, 7.549], [7.79, 6.24, 5.349], [2.524, 7.428, 5.724], [0.857, 7.606, 7.662], [3.625, 1.691, 6.8], [9.263, 5.832, 5.931], [9.358, 2.277, 12.26], [4.369, 9.685, 11.715], [6.453, 2.659, 12.258], [9.814, 5.502, 12.137], [7.71, 6.722, 11.429], [1.061, 4.887, 7.898], [8.049, 3.08, 15.865], [0.24, 6.236, 8.291], [2.949, 3.075, 7.287], [9.174, 3.035, 8.028], [0.988, 7.881, 6.059], [8.975, 5.848, 10.788], [2.461, 3.878, 11.354], [4.939, 6.402, 5.4], [7.831, 2.153, 5.971], [0.23, 1.579, 11.681], [10.199, 6.431, 9.828], [4.55, 7.909, 7.481], [4.975, 1.93, 10.142], [6.599, 3.22, 8.028], [0.977, 0.293, 7.942], [2.572, 4.368, 8.161], [7.836, 1.931, 11.732], [0.07, 10.402, 9.218], [0.736, 6.132, 12.708], [7.49, 9.003, 10.481], [10.41, 6.859, 5.339], [5.515, 8.507, 12.07], [3.802, 6.824, 6.516], [7.835, 2.219, 10.141], [9.294, 2.764, 6.405], [8.2, 4.72, 9.897], [5.089, 1.95, 6.133], [6.565, 7.795, 10.998], [2.716, 4.062, 9.743], [7.906, 3.385, 9.006], [1.924, 6.163, 17.742], [3.947, 0.714, 8.034], [4.559, 0.683, 12.353], [9.305, 6.053, 7.556], [10.459, 1.229, 10.128], [6.349, 5.993, 7.511], [1.393, 2.703, 11.726], [4.969, 2.172, 11.754], [7.565, 9.588, 9.004], [6.233, 4.165, 5.574], [0.748, 7.771, 12.359], [6.339, 5.727, 5.904], [6.504, 0.295, 8.779], [4.989, 0.595, 9.239], [1.259, 9.194, 11.738], [2.498, 0.951, 5.889], [7.126, 8.416, 7.986], [6.422, 2.822, 6.441], [9.533, 4.225, 5.679], [0.826, 5.904, 14.293], [5.683, 7.144, 9.805], [3.874, 3.343, 11.984], [4.492, 9.829, 10.112], [5.906, 7.376, 8.216], [2.241, 2.573, 20.326], [9.236, 2.757, 20.328], [5.908, 5.47, 15.005], [9.209, 6.976, 23.999], [5.661, 7.986, 20.211], [2.205, 8.231, 22.415], [2.212, 0.944, 19.006], [2.208, 0.256, 22.609], [3.958, 9.643, 22.898], [5.707, 8.231, 22.417], [7.502, 5.449, 19.11], [0.461, 5.827, 24.422], [3.957, 3.02, 24.37], [9.208, 5.504, 22.613], [0.458, 8.266, 24.371], [5.706, 2.98, 22.413], [7.454, 3.019, 24.369], [7.457, 8.269, 24.374], [3.959, 0.58, 24.423], [2.147, 3.961, 18.906], [4.092, 1.611, 20.424], [3.706, 6.812, 20.186], [3.958, 4.391, 22.898], [0.458, 9.641, 22.901], [7.821, 0.284, 16.902], [9.216, 6.56, 18.75], [0.458, 3.018, 24.368], [7.457, 0.579, 24.428], [2.208, 2.981, 22.413], [5.782, 9.357, 18.759], [0.402, 4.133, 20.752], [3.958, 5.829, 24.426], [3.884, 9.36, 20.593], [9.207, 8.231, 22.417], [5.71, 0.255, 22.609], [2.09, 5.214, 15.874], [1.596, 8.795, 18.597], [5.707, 5.505, 22.61], [3.342, 7.03, 15.441], [7.457, 9.642, 22.903], [0.609, 6.777, 20.348], [2.209, 6.976, 23.997], [5.808, 2.721, 20.273], [2.053, 3.155, 15.742], [7.5, 0.091, 19.078], [9.207, 0.255, 22.614], [7.535, 5.314, 16.945], [5.708, 1.726, 23.997], [3.996, 4.787, 16.859], [9.208, 1.727, 23.998], [5.707, 6.976, 23.999], [7.456, 5.83, 24.423], [7.564, 1.568, 20.557], [4.204, 0.315, 18.77], [8.987, 0.602, 14.548], [0.458, 0.579, 24.424], [2.209, 1.728, 23.996], [7.456, 6.887, 20.548], [0.474, 9.358, 20.805], [2.185, 8.036, 20.403], [7.456, 4.392, 22.898], [9.193, 9.326, 18.888], [0.459, 4.392, 22.898], [9.16, 4.064, 18.827], [7.412, 4.148, 20.74], [7.419, 9.353, 20.754], [9.229, 7.927, 20.289], [2.21, 5.506, 22.607], [0.384, 5.265, 18.957], [3.954, 8.27, 24.368], [9.207, 2.98, 22.415], [5.723, 4.009, 16.442], [10.468, 4.8, 16.661], [3.32, 4.817, 14.172], [7.665, 9.885, 13.839], [4.093, 4.127, 20.666], [2.873, 9.158, 12.033], [4.025, 1.879, 17.299], [0.376, 0.12, 19.147], [3.394, 1.838, 15.561], [5.829, 3.982, 18.56], [8.858, 4.843, 15.701], [4.977, 2.748, 15.065], [4.441, 6.272, 14.116], [9.297, 1.398, 18.641], [9.222, 1.329, 16.362], [3.92, 5.23, 18.909], [1.819, 8.917, 16.73], [5.701, 6.48, 18.802], [0.587, 10.406, 16.879], [5.937, 1.364, 18.729], [7.631, 0.379, 12.156], [6.092, 10.312, 14.544], [0.412, 1.591, 20.606], [1.92, 5.326, 11.874], [3.431, 9.769, 16.99]]}, "run_times": ["melt and quench of 2 cells with the learned potential PET-MAD, 64 runs (168 atoms): 2,189 to 7,628 s each on 4 vCPUs (AMD EPYC, Intel Xeon).", "r²SCAN relaxation, 128 runs (168 atoms): 124 to 956 s each on 16 vCPUs (AMD EPYC, Intel Xeon).", "HSE06 single point, 3 runs (168 atoms): 392 to 545 s each on 16 vCPUs (AMD EPYC)."]}